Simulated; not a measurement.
{"formula": "Ca6N3HCl2", "space_group": "P-3m1", "property": "electric field gradients and quadrupole couplings", "method": {"name": "r²SCAN", "program": "dft", "known_error": "In our tests on 74 crystals, 83 quadrupole couplings of various elements lay typically 10% from the measured ones, and within 25% four times in five, though small ones can be far off."}, "notes": ["The gradients are for atoms at rest. Vzz is the tensor's principal value of largest size. A coupling is the size of eQVzz/h, for the isotope's tabulated quadrupole moment Q (Stone, IAEA, INDC(NDS)-0833, 2021). A site's number counts its element's sites in the structure's order.", "Our tests had no ²H, and no ¹⁴N in a molecule. Where water or a CH₃, NH₃ or NH₄ group turns, a measured coupling is an average, and can be far smaller.", "The remaining notes are on the crystal's structure and ground state.", "The gap in r²SCAN is typically 20 to 30% too narrow, by our tests."], "values": {"sites": {"Ca1": {"Vzz_1e21_V_per_m2": 1.82, "asymmetry": 0.0, "isotope": "43Ca", "quadrupole_coupling_size_MHz": 1.79, "highest_NQR_line_MHz": 0.384}, "Ca2": {"Vzz_1e21_V_per_m2": 1.8, "asymmetry": 0.0, "isotope": "43Ca", "quadrupole_coupling_size_MHz": 1.77, "highest_NQR_line_MHz": 0.38}, "Ca3": {"Vzz_1e21_V_per_m2": 2.76, "asymmetry": 0.0, "isotope": "43Ca", "quadrupole_coupling_size_MHz": 2.72, "highest_NQR_line_MHz": 0.583}, "N1": {"Vzz_1e21_V_per_m2": 1.18, "asymmetry": 0.0, "isotope": "14N", "quadrupole_coupling_size_MHz": 0.581, "highest_NQR_line_MHz": 0.436}, "N2": {"Vzz_1e21_V_per_m2": 1.41, "asymmetry": 0.0, "isotope": "14N", "quadrupole_coupling_size_MHz": 0.698, "highest_NQR_line_MHz": 0.523}, "H": {"Vzz_1e21_V_per_m2": 0.013, "asymmetry": 0.0, "isotope": "2H", "quadrupole_coupling_size_MHz": 0.0009, "highest_NQR_line_MHz": 0.0007}, "Cl": {"Vzz_1e21_V_per_m2": 2.92, "asymmetry": 0.0, "Vzz_axis": "along c", "isotope": "35Cl", "quadrupole_coupling_size_MHz": 5.77, "highest_NQR_line_MHz": 2.89}}}, "structure": {"cell": {"a": 3.62, "c": 18.97}, "sites": [["Ca", "2c", 0, 0, 0.2832], ["Ca", "2d", "1/3", "2/3", 0.0648], ["Ca", "2d", "1/3", "2/3", 0.5874], ["N", "1a", 0, 0, 0], ["N", "2d", "1/3", "2/3", 0.3478], ["H", "1b", 0, 0, 0.5], ["Cl", "2d", "1/3", "2/3", 0.826]], "relaxed_in": "r²SCAN", "starting_structure": "a calculated one, made by putting other elements into a structure from the Materials Project or the Crystallography Open Database and relaxing it with the learned potential PET-OMat"}, "ground_state": {"method": "r²SCAN", "program": "dft", "energy_above_hull_meV_per_atom": 2, "magnetic_order": "none"}, "notes_on_the_results": {"notes": ["By Löwdin's projections, Cl's p orbital along the axis of Vzz holds 1.80 electrons, and the two across it 1.85 each on average. These counts move charge from anions to cations, so they compare only between sites with like neighbours, and to about 0.03 electron. In our tests an imbalance of under 0.2 electron followed the gradient poorly."]}, "run_times": {"this_property": ["r²SCAN single point with electric field gradients (12 atoms, 200 k-points): 13 s on 4 vCPUs (Intel Xeon).", "r²SCAN single point (12 atoms, 200 k-points): 15 s on 4 vCPUs (Intel Xeon).", "Together these used 1.9 vCPU-minutes."]}}